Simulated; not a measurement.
{"film": "amorphous In–Ga–Zn oxide (In:Ga:Zn = 1:1:4)", "defect": "an oxygen vacancy", "method": "Plane-wave PAW DFT in VASP 6.6.1, with the potentials In_d, Ga_d_GW, Zn, O and H, at 450 eV, in a periodic amorphous cell of about 72 metal atoms, made self-consistent at the one k-point (¼, ¼, ¼). Each run begins with a rough one in PBEsol, which in a charged cell gives a BRMIX warning, as it starts from neutral atoms. Every run is a single point at a structure that r²SCAN relaxed in our DFT code, in a cell that a learned potential had quenched. A defect's structure is a minimum from a search about one site. It needn't be the lowest there, nor its charge the stable one. The cell has one defect for about 100 O, and a uniform background cancels any charge. Its O are matched to the perfect film's by the least movement, which also names any vacant site, and a distance from the defect is from the nearest of that site and its H. r²SCAN and LAK are meta-GGAs, and HSE06 is a screened hybrid. A shift is a core electron's binding energy, as XPS sees it, less its element's mean in the perfect cell. An initial-state shift has no hole, and is that of the depth of r²SCAN's 1s level, for the metals too. A shift with the hole comes from the cost in total energy of taking an electron from one atom's O 1s, In 3d, Ga 2p or Zn 2p shell and out of the cell, while the valence electrons relax, without spin, and the atoms and the other core electrons are held. That cost less the 1s level's depth is set against its mean over eight O, or two atoms of that metal, drawn at random from the perfect cell, and the difference is added to the initial-state shift. A defect's cell is aligned with the perfect one on the levels of the half of the atoms that lie furthest from the defect. The atoms described are any hydroxyl's O, the nearest metal to any H on metal and, where electrons are trapped, the nearby metal or pair of metals whose spheres gain most s electrons in r²SCAN. Beside an H, those must also match the metals that hold the electrons in our DFT code. If that leaves no O or no metal, the most changed one is added, which is that within 4 Å whose 1s level the defect moves most, up or down. In, Ga and Zn count as bonded to O within 2.65, 2.35 and 2.5 Å, and to H within 2.45, 2.2 and 2.25, and H to O within 1.3.", "film's_making": "The film is modelled by 6 cubic, periodic and stoichiometric cells of 156 atoms, with no surface and no hydrogen of their own. A learned potential cooled each from a melt, at 10 K/ps from 1,900 to 700 K, at no pressure. 2 more of this film's cells were dropped for beginning to crystallise. r²SCAN relaxed the cells to zero pressure, though a cube keeps a shear stress of about 1 GPa, and aged them: it put a vacancy (neutral, and +2) or a proton at each O, or a hydride beside each metal atom, relaxed, undid that and relaxed again, and kept any form that was over 0.04 eV lower with no O–O or metal–metal bond. A wider search can still find lower ones. A sputtered or ALD film isn't made so, and its structure may differ.", "known_errors": "An initial-state shift can have the wrong sign beside a defect: in our first 450 or so defects, r²SCAN's hole added 0.4 to 1.0 eV at a hydroxyl, and took 0.3 to 1.0 eV from a metal with trapped electrons, 0.2 ± 0.1 from a hydride's metal and 0.1 ± 0.2 from an O beside a vacancy. Beside a charged defect that was alone, with no free carriers, the shifts would be roughly 0.2 eV higher for each positive charge and lower for each negative one, which can be 100% of them, and that isn't added. The few drawn atoms leave the zero of the shifts with a hole unsure by about 0.04 eV, or 8% of a shift of 0.5 eV. In five defects' cells, a cutoff of 600 eV or four k-points moved r²SCAN's shifts by at most 0.01 eV, or 2% of their mean size. Between gases, such shifts were within about 5% of those of PySCF with all electrons, though each metal had only two or three gases. No larger cell was tried, and no second code has repeated a film.", "lab_check": "Against hydroxyls' measured O 1s shifts in eight crystalline hydroxides and oxyhydroxides, r²SCAN's were 14% (0.16 eV) off on average, mostly too small, which passes our bar of 25%. LAK's and HSE06's were 12% off. In amorphous InGaZnO₄, ZnGa₂O₄ and ZnAl₂O₄, seven separations of O 1s from a metal's line, less the same in that metal's own oxide, were 92% (0.23 eV) off in r²SCAN, which misses that bar, though the sources themselves scatter by 0.1 to 0.3 eV. The shifts of metal–metal bonds in GaSe and InSe had the right sign and were 33% too small, but are too few for a test. No shift at a vacancy or a hydride was checked.", "series": "XPS shifts: oxygen vacancies in amorphous In–Ga–Zn oxide (In:Ga:Zn = 1:1:4)", "cell": {"name": "cell 5, site 79", "atoms_with_no_defect": "In12 Ga12 Zn48 O84", "side_Å": 12.55, "film's_density_g/cm³": 5.7}, "charge": "+2", "metals_about_the_vacant_site_in_the_perfect_film": "GaZn3", "atoms_within_4_Å_of_the_defect_or_described_below,_by_their_numbers_in_this_cell,_xyz_in_Å": "the vacant site: 0.00 0.00 0.00; O 118: 0.35 -1.19 -1.05; O 135: 0.96 1.12 0.99; Ga 18: -0.53 1.76 -0.12; Zn 52: 1.85 0.13 -0.68; Zn 25: -1.45 -1.77 -0.07; O 125: -1.71 0.96 -1.44; Zn 42: 1.31 -0.51 2.04; O 133: 2.36 -1.41 0.52; O 78: -2.65 -0.75 0.96; Ga 23: 1.24 -2.66 -0.24; O 141: -1.82 2.11 1.12; In 2: -0.75 -0.92 -2.85; O 128: 0.26 3.12 -0.99; O 77: -0.32 -3.30 0.58; O 136: 2.53 1.56 -1.73; O 115: -2.26 -2.02 -1.82; O 114: 0.35 -1.70 3.19; In 7: -3.45 1.13 0.20; Zn 59: -1.88 1.43 2.84; O 113: 0.78 0.08 -3.83; Zn 31: 2.03 2.50 2.23", "atoms": [{"line": "O 1s of atom 135", "is": "the most changed O within 4 Å", "neighbours_(and_how_many_O_each_metal_has)": "Ga at 1.96 Å (4 O), Zn at 1.97 Å (4 O), Zn at 2.14 Å (4 O), Zn at 2.14 Å (4 O)", "from_the_defect_Å": 1.78, "in_the_perfect_film": "Zn at 1.90 Å (5 O), Zn at 1.90 Å (4 O), Zn at 1.94 Å (4 O)", "moved_from_there_Å": 1.76, "initial-state_shift_in_r²SCAN_eV": 0.85, "of_which_the_change_from_the_perfect_film_eV": 1.47, "shift_with_the_hole_eV": {"r²SCAN": 0.63, "LAK": 0.65, "HSE06": 0.68}}, {"line": "Zn 2p of atom 59", "is": "the most changed metal within 4 Å", "neighbours": "O at 1.84, 1.85 and 1.96 Å; nearest metal Zn at 2.77 Å", "from_the_defect_Å": 3.69, "in_the_perfect_film": "O at 1.92, 1.94, 1.95 and 2.10 Å; nearest metal Zn at 2.90 Å", "moved_from_there_Å": 0.62, "initial-state_shift_in_r²SCAN_eV": 0.9, "of_which_the_change_from_the_perfect_film_eV": 1.31, "shift_with_the_hole_eV": {"r²SCAN": 0.77, "LAK": 0.76, "HSE06": 0.81}}], "other_atoms_within_4_Å": {"columns": "the atom (and its neighbours), its distance from the defect in Å, its initial-state shift in r²SCAN, and the change in that from the perfect film, in eV", "rows": ["O 118 (InGaZn2) 1.63 0.38 0.47", "Ga 18 (4 O) 1.84 0.53 0.81", "Zn 52 (4 O, was 5 O) 1.98 0.84 0.72", "Zn 25 (4 O) 2.29 0.39 0.35", "O 125 (In3Ga, was In2Ga) 2.43 0.22 0.63", "Zn 42 (4 O, was 5 O) 2.48 0.63 0.96", "O 133 (GaZn3) 2.79 0.58 0.44", "O 78 (InGaZn) 2.92 0.08 0.42", "Ga 23 (4 O) 2.95 0.73 0.58", "O 141 (InGaZn) 3.00 0.17 0.77", "In 2 (6 O, was 5 O) 3.09 -0.18 -0.11", "O 128 (InGaZn) 3.29 0.00 0.07", "O 77 (GaZn3) 3.37 0.82 0.20", "O 136 (Zn4) 3.44 0.60 0.39", "O 115 (InZn3) 3.54 0.21 -0.04", "O 114 (Zn4) 3.63 0.18 0.45", "In 7 (6 O) 3.64 -0.20 0.45", "O 113 (InZn3) 3.91 -0.53 0.08", "Zn 31 (4 O) 3.92 0.49 0.58"]}, "initial-state_shifts_in_r²SCAN_of_the_cell's_83_O": {"mean_change_from_the_perfect_film_of_the_12_within_4_Å_eV": 0.45, "greatest_eV": {"here": 0.98, "at_the_same_sites_in_the_perfect_film": 0.85}, "number_over_+0.8_eV": {"here": 5, "at_the_same_sites_in_the_perfect_film": 1}}, "rough_addition_to_the_shifts_beside_the_defect_if_it_were_alone,_with_no_background_or_free_carriers,_as_a_point_charge_in_the_film's_calculated_static_permittivity_eV": 0.44, "mean_seconds_for_one_hole_on_16_vCPUs,_with_the_last_two_starting_from_r²SCAN's_orbitals": {"the start in PBEsol": 204, "r²SCAN": 298, "LAK": 345, "HSE06": 2246}, "run_times": ["r²SCAN ground state, with core levels and field gradients, in VASP, 2 runs (155 to 156 atoms): 523 to 602 s each on 16 vCPUs (AMD EPYC).", "single points with a core hole in r²SCAN, then LAK, then HSE06, in VASP, 2 runs (155 atoms): 2,839 to 3,351 s each on 16 vCPUs (AMD EPYC, Intel Xeon).", "LAK ground state, with core levels and field gradients, in VASP (155 atoms): 731 s on 16 vCPUs (AMD EPYC).", "HSE06 ground state, with core levels and field gradients, in VASP (155 atoms): 2,582 s on 16 vCPUs (Intel Xeon)."]}